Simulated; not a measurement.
{"formula": "CaC2", "space_group": "I4/mmm", "property": "relaxed structure and ground state", "method": {"name": "AM05", "program": "VASP 6.6.1", "in_general": "The crystal is relaxed with density functional theory in VASP, a plane-wave PAW code, using AM05, a GGA functional, with spin. DFT starts from a learned potential's guess (PET-MAD or PET-OMat) where that lies near the starting structure, and from the starting structure too where the guess goes far. A few collinear magnetic orders are tried wherever a moment survives, and the relaxation keeps the starting symmetry unless such an order lowers it. All this is at 0 K, for perfectly ordered crystals, without zero-point energy, spin–orbit coupling, a Hubbard U or long-range dispersion forces. VASP gives the energies, forces and stresses, and our own optimiser moves the atoms and the cell, with the stress corrected for the finite cutoff."}, "structure": {"cell": {"a": 3.841, "c": 6.35}, "sites": [["Ca", "2a", 0, 0, 0], ["C", "4e", 0, 0, 0.4008]], "relaxed_in": "AM05", "starting_structure": "a calculated one from the Materials Project", "before_relaxation": {"space_group": "I4/mmm", "cell": {"a": 3.869, "c": 6.404}, "sites": [["Ca", "2a", 0, 0, 0], ["C", "4e", 0, 0, 0.4021]]}}, "values": {"volume_Å3_per_atom": 15.61, "density_g_per_cm3": 2.27, "band_gap_eV": 1.14, "least_direct_gap_eV": 2.23, "magnetic_order": "none"}, "notes_on_the_results": {"notes": ["Relaxed CaC₂: space group I4/mmm, 3 atoms in the primitive cell, 15.61 Å³ per atom, 2.27 g/cm³", "Neighbours: Ca has 10 C (2 at 2.54 and 8 at 2.79 Å). C has 1 C at 1.26 Å and 5 Ca (1 at 2.54 and 4 at 2.79 Å). The shortest Ca–Ca distance is 3.84 Å.", "Elemental C couldn't be calculated in AM05, so there is no formation energy.", "Magnetism: no moments survive from a start with parallel spins.", "Band gap (AM05): 1.14 eV, indirect, from a point near k = (0, 0, 0.83) to the zone-boundary point k = (0.5, 0.5, 0). The least direct gap is 2.23 eV, at the zone-boundary point k = (0.5, 0.5, 0). Here k is in the reciprocal axes of the conventional cell."]}, "run_times": {"this_calculation": ["VASP, AM05 single point, 2 runs (3 atoms): 9 s (432 k-points) and 12 s (5×5×5 k-mesh, spin-polarised, light settings) on 16 vCPUs.", "The learned potential PET-OMat, finite-difference Hessian to precondition DFT's relaxation (3 atoms): 9 s on 4 vCPUs (AMD EPYC).", "VASP, AM05 relaxation (3 atoms, 5×5×5 k-mesh, 4 steps): 39 s on 16 vCPUs (AMD EPYC).", "VASP, AM05 single point with band energies (3 atoms, 200 k-points, bands at 124 k-points): 13 s on 16 vCPUs (Intel Xeon).", "Together these used 20 vCPU-minutes."]}}